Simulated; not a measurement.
{"formula": "La2Au2Sn", "space_group": "Immm", "property": "relaxed structure and formation energy", "method": {"name": "r²SCAN", "program": "our DFT code", "known_error": "On alloys and other crystals with few anions or none in our tests, it missed measured formation enthalpies by 0.05 eV per atom and volumes by 1.5% on average. Its competing phases and elements may have used any of our builds. Put on one zero, their energies agreed within 0.13 meV per atom in nine of ten, but about one magnetic run in fifty ended in another state."}, "notes": ["A learned potential took the relaxation's first steps, and DFT finished it. No distortion of lower symmetry was looked for, except any that an order of spins or orbitals brings, so the crystal may be unstable against one.", "The values with spin–orbit coupling rest on a further run, with no atom moved. All the others leave it out. In our tests on six compounds, our DFT code and VASP differed by 0.01 eV per atom on average in the coupling's effect on the formation energy.", "The hull is built from a list of measured and predicted phases of these elements, in the same method. Most of those were relaxed by a learned potential and then loosely by DFT, which in a few left the potential's cell as it was.", "In our tests the cohesive energies of 22 transition metals missed by 0.4 eV per atom on average, and a compound carries its elements' errors in proportion.", "The states at the Fermi level are averaged over about 0.1 eV.", "The formation energy is relative to double hcp La, fcc Au and grey Sn.", "r²SCAN puts grey tin, the reference for Sn, about 0.1 eV per atom too far below white tin, the metal (against the real difference in Mehl et al., arXiv:2010.07168). So a metal's formation energy can be about 0.1 eV too high for each Sn atom, as our fit to measured intermetallics also finds, with a wide scatter. That changes its energy above the hull only where elemental Sn is a competing phase."], "values": {"formation_energy_eV_per_atom": -0.882, "energy_above_hull_meV_per_atom": 52, "cohesive_energy_eV_per_atom": 4.48, "band_gap_eV": 0.0, "states_at_fermi_level_per_eV_per_atom": 0.78, "unenhanced_sommerfeld_coefficient_mJ_per_K2_per_mol_of_atoms": 1.84, "density_g_per_cm3": 9.92, "volume_Å3_per_atom": 26.45, "magnetic_order": "none", "formation_energy_with_spin_orbit_eV_per_atom": -0.898, "band_gap_with_spin_orbit_eV": 0.0, "states_at_fermi_level_with_spin_orbit_per_eV_per_atom": 0.77, "dimensions_of_bonding": 3, "is_polar": false, "nearest_neighbours_Å": {"Au–Au": 2.81, "Au–Sn": 2.95, "La–Au": 3.21}, "neighbours": {"La": "6 Au (2 at 3.21 and 4 at 3.24 Å), 4 Sn (2 at 3.46 and 2 at 3.75 Å) and 1 La at 3.64 Å", "Au": "1 Au at 2.81 Å, 2 Sn at 2.95 Å and 6 La (2 at 3.21 and 4 at 3.24 Å)", "Sn": "4 Au at 2.95 Å and 8 La (4 at 3.46 and 4 at 3.75 Å)"}, "lowest_mixture_of_other_formulas": [{"formula": "LaAuSn", "space_group": "P6_3mc", "share_of_atoms": 0.6, "formation_energy_eV_per_atom": -0.956, "structure_is_from": "the Materials Project"}, {"formula": "LaAu", "space_group": "Cmcm", "share_of_atoms": 0.4, "formation_energy_eV_per_atom": -0.9, "structure_is_from": "the Materials Project"}], "energy_above_that_mixture_meV_per_atom": 52}, "structure": {"cell": {"a": 4.561, "b": 6.563, "c": 8.839}, "sites": [["La", "4i", 0, 0, 0.2942], ["Au", "4g", 0, 0.2858, 0], ["Sn", "2b", 0, 0.5, 0.5]], "relaxed_in": "r²SCAN", "before_relaxation": {"source": "a calculated one from the Alexandria database", "space_group": "Immm", "cell": {"a": 4.586, "b": 6.655, "c": 8.764}, "sites": [["La", "4i", 0, 0, 0.2932], ["Au", "4g", 0, 0.2861, 0], ["Sn", "2b", 0, 0.5, 0.5]]}}, "notes_on_the_results": {"notes": ["Another structure of this formula, one built by analogy in space group P4/mbm, lies 44 meV per atom below the crystal. That structure has a formation energy of −0.925 eV per atom and 26.7 Å³ per atom, and is listed with 10 atoms in its primitive cell. On its own mesh of k-points, that structure's gap is zero in r²SCAN.", "No lower state came from starting with parallel or opposed spins."]}, "run_times": {"relaxation_and_ground_state": ["The learned potential PET-MAD, first guess at the structure, which DFT may not use (5 atoms): 16 s on 4 vCPUs (Intel Xeon).", "Our DFT code, r²SCAN single point, 12 runs: from 9 s (5 atoms, 256 k-points, light settings) to 43 s (10 atoms, 128 k-points, spin-polarised, light settings) on 4 vCPUs (Intel Xeon), summing to 5.0 min.", "Our DFT code, r²SCAN single point, 4 runs (10 atoms, 128 k-points, spin-polarised, light settings): 11 to 39 s each on 16 vCPUs (Intel Xeon), summing to 76 s.", "Our DFT code, r²SCAN relaxation (5 atoms, 288 k-points, 6 steps): 19 s on 4 vCPUs (Intel Xeon).", "Our DFT code, r²SCAN relaxation (5 atoms, 720 k-points, 6 steps): 13 s on 16 vCPUs (Intel Xeon).", "Our DFT code, r²SCAN single point with band energies (5 atoms, 360 k-points, bands at 286 k-points): 34 s on 4 vCPUs (Intel Xeon).", "Our DFT code, r²SCAN single point with density of states (5 atoms, 256 k-points, 2,048-point k-mesh for the density of states): 22 s on 4 vCPUs (Intel Xeon).", "Our DFT code, r²SCAN+SOC single point with density of states (5 atoms, 256 k-points, 2,048-point k-mesh for the density of states): 45 s on 16 vCPUs (Intel Xeon).", "Together these used 62 vCPU-minutes."]}}